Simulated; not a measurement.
{"formula": "Sn2P2Se6", "space_group": "P2_1/c", "property": "the gap and the moments in a hybrid functional", "method": {"name": "a hybrid functional, starting from the crystal as relaxed in r²SCAN+rVV10", "program": "dft", "settings": {"hybrid": "B3LYP"}, "run_in": "B3LYP", "as_run": ["The DFT code calculated the crystal as relaxed in r²SCAN+rVV10, with no atom moved, in B3LYP, which has 20% exact exchange at every range, with parameters fitted to molecules."], "in_general": "Bands and any moments are made self-consistent in the hybrid from the ground state's magnetic order, with atoms held and without spin–orbit coupling. The less a crystal screens, the more exact exchange it needs. In our tests against 125 nonmagnetic solids' measured gaps, HSE06 was mostly nearer where PBE0 gave under 5 eV, which averaged 0.5 too wide. PBE0 was nearer above. Beyond 6.5 eV both fell short. The DFT code gives the levels and the moments, and our own scripts find the band edges among them."}, "notes": ["The DFT code calculated the crystal as relaxed in r²SCAN+rVV10, with no atom moved, in B3LYP, which has 20% exact exchange at every range, with parameters fitted to molecules."], "values": {"band_gap_by_B3LYP_in_eV": 2.23}, "structure": {"cell": {"a": 6.852, "b": 7.673, "c": 11.909, "beta": 124.36}, "sites": [["Sn", "4e", 0.2482, 0.128, 0.2891], ["P", "4e", 0.1224, 0.6062, 0.0673], ["Se", "4e", 0.1048, 0.1881, 0.9412], ["Se", "4e", 0.2912, 0.6985, 0.9646], ["Se", "4e", 0.3783, 0.0065, 0.7669]], "relaxed_in": "r²SCAN+rVV10", "starting_structure": "a measured one from the Crystallography Open Database"}, "notes_on_the_results": {"notes": ["Band gap (B3LYP): 2.23 eV, indirect, from a point near k = (0, 0.3, 0) to a point near k = (0.42, 0.03, −0.76). The least direct gap is 2.38 eV, at a point near k = (0.43, 0.02, −0.7). r²SCAN+rVV10's own gap is 1.36 eV, and its least direct gap is 1.50 eV. Here k is in the reciprocal axes of the conventional cell."]}, "run_times": {"this_calculation": ["B3LYP single point with band energies (20 atoms, 36 k-points, bands at 12 k-points): 55 s on 32 vCPUs (AMD EPYC)."]}}